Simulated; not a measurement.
{"formula": "MgZnS2", "space_group": "P3m1", "property": "infrared spectrum", "method": {"name": "r²SCAN, from the harmonic vibrations at Γ and the Born charges", "program": "dft", "known_error": "In our tests of r²SCAN on 200 measured infrared and Raman lines of 41 crystals, half of the frequencies were within 1.6% and nine in ten within 7%, soft ones worst, but no intensity was compared with a measurement."}, "notes": ["By symmetry, the optical modes are 3A1 + 3E, seen in both Raman and infrared spectra.", "Only a few kinds of bond are examined in naming a mode's motion, so it may also stretch others.", "The lines are at their harmonic, transverse frequencies. Stability away from Γ wasn't calculated. Intensities are areas, averaged over directions and for a mole of the formula as it's written. A relative one has the largest as 100. Brackets give the direction of the field that is absorbed. Only the main shares of the kinetic energy are given.", "The remaining notes are on the crystal's structure and ground state.", "The gap in r²SCAN is typically 20 to 30% too narrow, by our tests."], "caution": "Some of these results are doubtful; see the notes after them.", "values": {"infrared_active_lines": 6, "strongest_line_cm-1": 366, "its_intensity_km_per_mol": 459, "total_intensity_km_per_mol": 1334, "highest_polar_longitudinal_frequency_cm-1": 416, "lines": [{"frequency_cm-1": 80, "symmetry": "E (⊥ c)", "relative_intensity": 0, "raman_active": true, "kinetic_energy": "S 43%, Zn 29%, Mg 28%"}, {"frequency_cm-1": 225, "symmetry": "A1 (∥ c)", "relative_intensity": 12, "raman_active": true, "kinetic_energy": "Zn 54%, S 32%", "motion": "stretches Zn–S"}, {"frequency_cm-1": 247, "symmetry": "E (⊥ c)", "relative_intensity": 86, "raman_active": true, "kinetic_energy": "S 72%, Zn 28%", "motion": "stretches Zn–S"}, {"frequency_cm-1": 314, "symmetry": "A1 (∥ c)", "relative_intensity": 38, "raman_active": true, "kinetic_energy": "S 84%", "motion": "stretches Zn–S"}, {"frequency_cm-1": 338, "symmetry": "A1 (∥ c)", "relative_intensity": 53, "raman_active": true, "kinetic_energy": "Mg 57%, S 43%", "motion": "stretches Mg–S"}, {"frequency_cm-1": 366, "symmetry": "E (⊥ c)", "relative_intensity": 100, "raman_active": true, "kinetic_energy": "Mg 56%, S 44%", "motion": "stretches Mg–S"}]}, "structure": {"cell": {"a": 3.91, "c": 6.384}, "sites": [["Mg", "1a", 0, 0, 0], ["Zn", "1b", "1/3", "2/3", 0.498], ["S", "1a", 0, 0, 0.6145], ["S", "1b", "1/3", "2/3", 0.132]], "relaxed_in": "r²SCAN", "starting_structure": "a calculated one from the Open Quantum Materials Database"}, "ground_state": {"method": "r²SCAN", "program": "dft", "energy_above_hull_meV_per_atom": 32, "magnetic_order": "none"}, "notes_on_the_results": {"notes": ["The second strongest line, at 247 cm⁻¹, is 86% as strong as the strongest, so a small error could make them change places.", "The Born charges, as means over directions and each element's atoms, are 1.93 for Mg, 2.00 for Zn and −1.96 for S."]}, "run_times": {"this_property": ["r²SCAN DFPT Γ-point phonons, permittivity and Born charges with their ground state (4 atoms, 144 k-points, further k-points of its own for the field's response): 35 s on 4 vCPUs (Intel Xeon)."]}}